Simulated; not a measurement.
{"material": "amorphous SiO₂/largely crystalline HfO₂ with an oxide layer of 75% Al and 25% La", "family": "dipole layers between amorphous silica and largely crystalline hafnia", "design": {"dopant": "Al", "codopant": "La", "share": 25}, "added_cations_1e14_per_cm2": {"Al": 5.44, "La": 1.81}, "method": "Learned potentials made this structure. NEP89 quenched the two films, and PET-MAD relaxed them, and then, with every mass set to 25 u, melted the middle of the stack at 5000 K, held it at 3200 K for 4.5 ps, cooled it to 1400 K in 9 ps and then to 100 K, and relaxed it. r²SCAN at 500 eV (PAW, Γ point, dipole correction) then relaxed it for up to 12 steps, towards 0.12 eV/Å. Atoms tagged 0 stayed where the potentials put them, and those tagged 2 moved as one body. The undoped stacks' and crystalline oxides' values were calculated beforehand in the DFT code, with the same PAW files. A threshold shift is the vacuum step of a blank, which is the same stack with a layer of HfO₂, less this stack's.", "check_against_measurements": "This method missed its check: for six elements, differences between mean shifts were 0.32 V off, where 0.25 was allowed and predicting no change gives 0.44. That supports a large change's direction, and not its size. The other quantities are unchecked. Measured with Al alone, in other stacks: +40 mV for each 10¹⁴/cm² (Suarez-Segovia et al., IEEE Electron Device Letters), and +0.12 V for 0.56 nm of its oxide (Zheng et al., IEEE Transactions on Electron Devices, 2022).", "limits": "There is no silicon channel, gate metal or fixed charge, and the layer was put at the interface by hand. The potentials have no explicit long-range electrostatics. PET-MAD's energies favour large dipoles more than r²SCAN's do, so it probably exaggerates differences between layers. The slab's free faces can set its gap. The melt's height is fixed by an assumed volume for each oxide, which the added thickness mostly repeats.", "note": "This is one small glass. Its step scatters from glass to glass by 0.6 to 1.2 V, depending on the layer, so only the mean of many is a prediction. A state's shares are as the DFT code divides it among the atoms, and another division would give other shares.", "zero_of_the_shifts": "The blank only adds HfO₂ to HfO₂, which should shift nothing, yet its vacuum step lies 0.26 ± 0.05 V from that of the stack with no layer, for an unknown cause. So the zero of these shifts is unsure by about that much, and those from the blank were mostly more negative than the measured ones. This layer's mean shift is negative from the blank and positive from the stack with no layer, so the calculation doesn't show which way it moves a threshold.", "threshold_shift_of_all_cells_V": {"mean": -0.22, "standard_error": 0.081, "cells": 126, "mean_from_the_stack_with_no_layer": 0.052}, "r2SCAN": {"vacuum_step_hafnia_less_silica_eV": -2.063, "slab_gap_eV": 3.952, "highest_filled_state_shares": {"O": 0.9, "Si": 0.02, "Hf": 0.0, "Al": 0.01, "La": 0.07}, "lowest_empty_state_shares": {"O": 0.4, "Si": 0.0, "Hf": 0.6, "Al": 0.0, "La": 0.0}, "threshold_shift_V": 0.119, "largest_force_left_eV_per_angstrom": 0.097, "dopants": {"Al": {"effective_coordination_number": 4.17, "oxygen_bond_angstrom": 1.807, "share_of_its_oxygens_on_Si": 0.45, "share_of_its_oxygens_on_Hf": 0.45}, "La": {"effective_coordination_number": 3.53, "oxygen_bond_angstrom": 2.309, "share_of_its_oxygens_on_Si": 0.44, "share_of_its_oxygens_on_Hf": 0.33}}, "Si_O_Si_bridges": 42, "oxygens_on_one_Si": 12, "O_O_bonds": 0}, "structure_from_the_learned_potentials": {"cell_angstrom": [10.5, 10.5, 29.0], "elements": "O O O O O Si Si O Si Si Si Si O O O O O O Si O O O Si O Si Si O Si Si O O O O O O Si O O O O Si O O O O Si Si Si O O O Si Si Si O O O O O O O Si O O O Si O O Si Si O O Hf Hf O Hf Hf O Hf O O O O O Hf O O O O Hf O O Hf Hf Hf Hf Hf O Hf O O Hf Hf O O O O O O O O Hf O O Hf O Hf O O O O O Hf O O Hf O O O O O Hf O O O O Hf O Hf O O O Hf O Al O O O O O O O Al Al Al La Al La Al O O O O O", "tags": "11100010101011010011110001001100010111001110101101010011110111000111000021212112221112111112212111112221211122222222222121111112212221112112122211111111111111111111", "positions_angstrom": [[6.815, 0.783, 9.306], [0.897, 7.974, 9.452], [7.533, 8.943, 14.348], [3.056, 2.138, 5.423], [9.836, 2.84, 7.716], [6.588, 8.017, 8.673], [8.368, 7.578, 13.905], [6.633, 6.939, 7.469], [2.516, 8.203, 9.308], [5.746, 5.693, 6.981], [6.513, 3.544, 11.438], [9.728, 3.36, 6.162], [8.296, 10.344, 10.823], [3.702, 9.574, 12.826], [7.892, 8.933, 8.518], [1.302, 9.915, 11.639], [4.562, 0.267, 6.59], [6.863, 2.815, 7.656], [7.709, 6.546, 10.965], [3.046, 1.209, 11.235], [7.616, 2.328, 11.408], [6.542, 7.33, 10.14], [1.737, 2.535, 6.257], [1.404, 1.349, 7.333], [3.181, 6.99, 6.836], [0.111, 6.587, 9.872], [0.522, 5.616, 8.665], [4.098, 9.515, 7.457], [8.035, 10.477, 14.797], [1.931, 7.639, 13.036], [2.936, 9.624, 8.609], [5.341, 8.984, 8.346], [10.031, 4.957, 6.287], [0.595, 1.906, 12.208], [1.696, 6.51, 6.435], [1.397, 1.008, 11.187], [0.569, 6.103, 11.342], [1.364, 5.209, 13.83], [3.284, 7.019, 8.471], [5.412, 4.876, 8.342], [2.441, 8.836, 12.076], [0.748, 1.395, 9.757], [7.171, 5.03, 11.296], [1.871, 3.975, 7.025], [5.829, 3.346, 12.928], [6.883, 3.196, 6.061], [8.562, 4.638, 14.903], [4.033, 0.662, 12.419], [3.531, 8.483, 6.334], [3.501, 1.356, 13.801], [0.426, 2.668, 5.301], [1.71, 6.058, 12.488], [5.512, 3.273, 8.456], [0.095, 1.511, 8.288], [8.996, 6.599, 9.966], [3.834, 9.825, 18.045], [7.962, 6.119, 14.54], [8.115, 7.344, 12.315], [6.562, 4.777, 5.932], [3.126, 8.174, 10.783], [6.683, 0.862, 15.054], [8.208, 10.371, 9.137], [9.449, 0.382, 8.191], [4.343, 6.039, 6.256], [8.344, 2.953, 5.454], [6.987, 0.886, 10.96], [5.585, 3.144, 10.113], [3.094, 5.473, 11.972], [0.892, 5.282, 7.127], [4.426, 1.811, 6.214], [4.299, 2.592, 7.637], [5.72, 2.302, 5.366], [7.464, 1.849, 23.269], [0.606, 3.253, 19.589], [2.212, 0.706, 23.688], [0.426, 8.326, 19.459], [3.964, 1.856, 23.268], [5.781, 1.758, 20.041], [9.006, 0.214, 18.113], [2.208, 5.96, 23.696], [0.461, 3.109, 21.69], [9.212, 8.399, 23.638], [7.382, 6.82, 17.953], [5.704, 4.295, 19.975], [2.361, 5.846, 17.573], [5.716, 0.706, 23.692], [7.378, 3.667, 15.293], [0.801, 2.342, 14.774], [7.469, 4.387, 18.116], [7.55, 2.959, 19.508], [7.275, 9.56, 18.136], [0.459, 5.635, 21.882], [3.959, 7.11, 23.266], [4.003, 3.009, 19.619], [9.212, 9.767, 22.16], [5.742, 5.654, 18.39], [7.426, 8.118, 19.556], [5.652, 7.011, 19.844], [5.711, 0.445, 18.545], [9.214, 4.278, 19.999], [9.209, 5.958, 23.699], [0.461, 1.852, 23.269], [5.713, 9.77, 22.163], [2.518, 1.432, 16.609], [5.711, 5.962, 23.696], [2.144, 1.851, 19.213], [2.072, 7.091, 19.231], [2.257, 4.243, 16.119], [7.464, 0.384, 21.871], [5.711, 3.148, 23.643], [9.212, 3.144, 23.652], [2.211, 9.773, 22.16], [2.208, 8.401, 23.632], [0.46, 8.361, 21.679], [7.462, 7.106, 23.268], [0.46, 0.388, 21.874], [9.211, 4.516, 22.177], [7.471, 3.107, 21.69], [5.708, 8.402, 23.638], [10.182, 7.536, 17.618], [3.962, 8.362, 21.68], [1.679, 9.88, 15.103], [9.174, 5.686, 18.231], [5.602, 9.514, 20.034], [9.865, 7.892, 14.44], [0.344, 8.637, 15.967], [2.353, 4.228, 20.125], [7.466, 8.356, 21.682], [3.96, 5.634, 21.883], [4.191, 6.983, 17.775], [3.965, 0.388, 21.876], [5.711, 4.522, 22.174], [2.213, 3.147, 23.644], [4.518, 1.973, 17.929], [9.625, 1.91, 19.071], [9.089, 10.195, 16.109], [0.46, 7.108, 23.266], [3.955, 4.401, 17.964], [3.854, 8.264, 19.485], [9.21, 0.701, 23.69], [9.209, 9.6, 19.876], [7.463, 5.634, 21.882], [2.208, 4.52, 22.172], [3.963, 3.109, 21.686], [0.716, 4.144, 15.087], [7.406, 1.525, 18.05], [9.508, 3.851, 13.809], [4.744, 3.084, 15.444], [4.578, 6.638, 14.852], [8.936, 0.82, 13.769], [1.929, 7.307, 16.229], [9.216, 7.003, 19.818], [3.566, 2.946, 16.703], [6.216, 2.548, 14.672], [10.014, 2.15, 13.506], [3.863, 8.47, 15.382], [2.083, 1.099, 14.93], [3.979, 4.746, 13.902], [2.284, 0.395, 18.144], [9.742, 4.847, 16.068], [2.182, 9.516, 20.017], [0.668, 9.96, 17.911], [0.614, 4.845, 18.289], [5.608, 0.642, 11.862]]}, "structure_after_r2SCAN": {"cell_angstrom": [10.5, 10.5, 29.0], "elements": "O O O O O Si Si O Si Si Si Si O O O O O O Si O O O Si O Si Si O Si Si O O O O O O Si O O O O Si O O O O Si Si Si O O O Si Si Si O O O O O O O Si O O O Si O O Si Si O O Hf Hf O Hf Hf O Hf O O O O O Hf O O O O Hf O O Hf Hf Hf Hf Hf O Hf O O Hf Hf O O O O O O O O Hf O O Hf O Hf O O O O O Hf O O Hf O O O O O Hf O O O O Hf O Hf O O O Hf O Al O O O O O O O Al Al Al La Al La Al O O O O O", "tags": "11100010101011010011110001001100010111001110101101010011110111000111000021212112221112111112212111112221211122222222222121111112212221112112122211111111111111111111", "positions_angstrom": [[6.853, 0.792, 9.269], [0.935, 8.006, 9.439], [7.76, 9.199, 14.222], [3.056, 2.138, 5.423], [9.836, 2.84, 7.716], [6.588, 8.017, 8.673], [8.545, 7.792, 13.81], [6.633, 6.939, 7.469], [2.547, 8.214, 9.304], [5.746, 5.693, 6.981], [6.677, 3.614, 11.327], [9.728, 3.36, 6.162], [8.36, 10.38, 10.796], [3.838, 9.734, 12.715], [7.892, 8.933, 8.518], [1.404, 10.036, 11.592], [4.562, 0.267, 6.59], [6.863, 2.815, 7.656], [7.783, 6.641, 10.933], [3.182, 1.267, 11.048], [7.78, 2.414, 11.238], [6.559, 7.374, 10.155], [1.737, 2.535, 6.257], [1.404, 1.349, 7.333], [3.181, 6.99, 6.836], [0.155, 6.627, 9.85], [0.522, 5.616, 8.665], [4.098, 9.515, 7.457], [8.266, 10.735, 14.645], [2.036, 7.774, 12.96], [2.936, 9.624, 8.609], [5.341, 8.984, 8.346], [10.031, 4.957, 6.287], [0.902, 2.068, 12.218], [1.696, 6.51, 6.435], [1.527, 1.116, 11.121], [0.635, 6.166, 11.322], [1.628, 5.356, 13.741], [3.284, 7.019, 8.471], [5.412, 4.876, 8.342], [2.555, 8.975, 12.022], [0.726, 1.469, 9.766], [7.304, 5.106, 11.21], [1.871, 3.975, 7.025], [6.064, 3.455, 12.831], [6.883, 3.196, 6.061], [8.796, 4.861, 14.765], [4.162, 0.816, 12.276], [3.531, 8.483, 6.334], [3.672, 1.589, 13.61], [0.426, 2.668, 5.301], [1.853, 6.199, 12.386], [5.512, 3.273, 8.456], [0.095, 1.511, 8.288], [9.05, 6.693, 9.93], [4.267, 10.229, 17.719], [8.17, 6.363, 14.531], [8.178, 7.467, 12.264], [6.562, 4.777, 5.932], [3.211, 8.25, 10.75], [6.891, 1.066, 15.031], [8.227, 10.361, 9.121], [9.449, 0.382, 8.191], [4.343, 6.039, 6.256], [8.344, 2.953, 5.454], [7.1, 0.968, 10.897], [5.646, 3.175, 10.105], [3.226, 5.652, 11.8], [0.892, 5.282, 7.127], [4.426, 1.811, 6.214], [4.299, 2.592, 7.637], [5.72, 2.302, 5.366], [7.89, 2.383, 22.948], [1.028, 3.722, 19.289], [2.637, 1.24, 23.368], [0.817, 8.775, 19.159], [4.39, 2.39, 22.948], [6.226, 2.248, 19.708], [9.441, 0.665, 17.815], [2.634, 6.494, 23.376], [0.887, 3.643, 21.369], [9.637, 8.933, 23.317], [7.789, 7.283, 17.678], [6.1, 4.804, 19.688], [2.768, 6.233, 17.376], [6.142, 1.24, 23.371], [7.638, 3.857, 15.162], [0.942, 2.595, 14.738], [7.85, 4.834, 17.835], [7.989, 3.405, 19.198], [7.708, 10.011, 17.826], [0.885, 6.169, 21.561], [4.385, 7.644, 22.946], [4.441, 3.489, 19.312], [9.638, 10.301, 21.839], [6.15, 6.126, 18.102], [7.845, 8.598, 19.259], [6.069, 7.507, 19.553], [6.146, 0.912, 18.203], [9.622, 4.759, 19.703], [9.635, 6.492, 23.379], [0.886, 2.386, 22.949], [6.139, 10.304, 21.843], [2.832, 1.733, 16.4], [6.137, 6.496, 23.375], [2.548, 2.332, 18.939], [2.488, 7.593, 18.98], [2.532, 4.522, 16.026], [7.89, 0.918, 21.551], [6.137, 3.682, 23.323], [9.638, 3.678, 23.331], [2.636, 10.307, 21.839], [2.634, 8.935, 23.312], [0.886, 8.895, 21.359], [7.888, 7.64, 22.948], [0.886, 0.922, 21.553], [9.637, 5.05, 21.856], [7.897, 3.641, 21.37], [6.133, 8.936, 23.318], [10.54, 7.945, 17.368], [4.388, 8.896, 21.36], [1.949, 10.176, 14.846], [9.549, 6.127, 17.98], [6.025, 10.024, 19.719], [10.072, 8.111, 14.241], [0.651, 8.919, 15.668], [2.785, 4.747, 19.782], [7.892, 8.89, 21.361], [4.386, 6.168, 21.563], [4.584, 7.429, 17.519], [4.391, 0.922, 21.555], [6.137, 5.056, 21.853], [2.639, 3.681, 23.323], [4.868, 2.377, 17.664], [10.038, 2.391, 18.781], [9.444, 10.489, 15.84], [0.885, 7.642, 22.945], [4.4, 4.834, 17.651], [4.292, 8.733, 19.18], [9.636, 1.235, 23.369], [9.614, 10.096, 19.589], [7.889, 6.168, 21.562], [2.634, 5.054, 21.852], [4.389, 3.643, 21.366], [0.996, 4.384, 15.036], [7.845, 1.979, 17.739], [9.684, 4.127, 13.602], [4.963, 3.365, 15.186], [4.901, 6.975, 14.642], [9.042, 1.156, 13.579], [2.277, 7.639, 16.017], [9.617, 7.484, 19.569], [3.838, 3.266, 16.474], [6.456, 2.759, 14.538], [10.209, 2.436, 13.397], [4.239, 8.841, 15.224], [2.297, 1.398, 14.758], [4.312, 5.074, 13.663], [2.661, 0.759, 17.982], [10.01, 5.08, 15.904], [2.61, 10.082, 19.658], [1.029, 10.354, 17.64], [0.988, 5.35, 18.043], [5.75, 0.77, 11.819]]}, "run_times": ["melt and quench of 2 cells with the learned potential PET-MAD, 64 runs (164 atoms): 3,128 to 5,920 s each on 4 vCPUs (AMD EPYC).", "r²SCAN relaxation, 128 runs (164 atoms): 128 to 1,549 s each on 16 vCPUs (AMD EPYC, Intel Xeon).", "HSE06 single point, 4 runs (164 atoms): 584 to 747 s each on 16 vCPUs (Intel Xeon)."]}